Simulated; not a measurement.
{"formula": "Ba5P2OSe", "space_group": "Cmc2_1", "property": "effective masses", "method": {"name": "r²SCAN+rVV10 without spin–orbit coupling or phonons, as the bare bands' conductivity masses, averaged over each edge's carriers at 300 K", "program": "The DFT code and BoltzTraP2 26.3.1", "known_error": "In our tests against HSE06 with spin–orbit coupling, r²SCAN's mean masses were 8% off for the electrons of 12 semiconductors and 13% off for the holes of nine, which were mostly too light."}, "notes": ["A carrier's mass is the harmonic mean over directions.", "The distance to the next band is the least at one k-point, among the states within 0.1 eV of the edge.", "Coordinates of k are in the reciprocal axes of the conventional cell."], "caution": "The crystal's structure or ground state is in some doubt; see the notes after the results.", "values": {"electron_mass_mₑ": 0.38, "electron_masses_by_direction_mₑ": {"along c": 0.27, "along a": 0.28, "along b": 1.5}, "electron_density_of_states_mass_mₑ": 0.45, "effective_density_of_conduction_states_at_300_K_per_cm3": 7.6e+18, "conduction_bottom_at": "zone-boundary point k = (0, 1, 0)", "distance_to_the_next_conduction_band_eV": 0.71, "hole_mass_mₑ": 0.75, "hole_masses_by_direction_mₑ": {"along a": 0.47, "along c": 0.84, "along b": 1.5}, "hole_density_of_states_mass_mₑ": 0.86, "effective_density_of_valence_states_at_300_K_per_cm3": 2e+19, "valence_top_at": "zone-boundary point k = (0, 1, 0)", "distance_to_the_next_valence_band_eV": 0.04}, "structure": {"cell": {"a": 4.667, "b": 18.431, "c": 13.383}, "sites": [["Ba", "4a", 0, 0.029, 0], ["Ba", "4a", 0, 0.1541, 0.2611], ["Ba", "4a", 0, 0.1522, 0.6201], ["Ba", "4a", 0, 0.2224, 0.9509], ["Ba", "4a", 0, 0.5003, 0.2384], ["P", "4a", 0, 0.3453, 0.5958], ["P", "4a", 0, 0.3982, 0.9458], ["O", "4a", 0, 0.0147, 0.6715], ["Se", "4a", 0, 0.328, 0.2917]], "relaxed_in": "r²SCAN+rVV10", "starting_structure": "a calculated one from the Alexandria database"}, "ground_state": {"method": "r²SCAN+rVV10", "program": "dft", "energy_above_hull_meV_per_atom": 43, "magnetic_order": "none"}, "notes_on_the_results": {"notes": ["The remaining notes are on the crystal's structure and ground state.", "The crystal's relaxation moved far from the starting structure.", "At its size, the gap in r²SCAN+rVV10 is typically 20 to 40% too narrow, by our tests, and can be under half the real one."]}, "run_times": {"this_property": ["r²SCAN+rVV10 single point with band energies, 6 runs (18 atoms, 80 k-points): from 26 s (bands at 28 k-points) to 2.5 min (bands at 320 k-points) on 16 vCPUs (AMD EPYC), summing to 7.0 min.", "BoltzTraP2, band interpolation and Boltzmann transport (18 atoms, 5 bands, 405 irreducible k-points): 12 s on 4 vCPUs (Intel Xeon).", "Together these used 1.9 vCPU-hours."]}}